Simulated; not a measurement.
{"formula": "MoS2", "space_group": "R3m", "property": "a dopant's or impurity's charge states, levels and formation energy", "of": {"defect": "Zn on Mo's site"}, "series": ["Guests on Mo's site in MoS2 (R3m)", "Zn on Mo's site in different crystals"], "results": {"r²SCAN+rVV10": {"method": {"name": "r²SCAN+rVV10 supercell at one k-point, searched from several starting structures in PBEsol, corrected for its size, and set against HSE06's band edges, with the energies of the states that are stable or nearly so from a larger supercell of 96 atoms at four k-points", "program": "VASP 6.6.1 for the supercells and the alignment of the band edges, and our DFT code for the host's permittivities, gap in HSE06 and competing phases, with our own scripts for the search, the relaxations and the size correction", "known_error": "As it's run here, against 16 measured levels of s and p elements on a site (12 in Si or Ge), this method was 0.09 eV off on average, or 7% of the gap (34% at worst), where guessing mid-gap is 31% off. That passed our mark. It gave no value for 2 more. The tests of the method as it's run here weren't blind: the calculation, and our rules for which values count, were refined after results on those cases had been seen, though nothing was fitted to them. Formation energies were checked only for 8 interstitial 3d metals in Si, and were 0.43 eV (16%) from measured ones on average, and mostly too low.", "formation_energies": "They are VASP's, all lowered by 0.05 eV, which is our DFT code's difference from it on single points at a charge of −1, each with its own elements. That is because VASP's PAW files here are lighter."}, "values": {"host_band_gap_in_HSE06_eV": 1.43, "stable_charges": [0, -1, -2, -3], "transition_levels": [{"charges": "0/-1", "above_valence_band_eV": 0.32, "below_conduction_band_eV": 1.11}, {"charges": "-1/-2", "above_valence_band_eV": 0.88, "below_conduction_band_eV": 0.55}, {"charges": "-2/-3", "above_valence_band_eV": 1.28, "below_conduction_band_eV": 0.14}], "formation_energy_with_fermi_level_at_valence_band_top_eV": {"+2": 4.89, "+1": 4.37, "0": 4.31, "-1": 4.63, "-2": 5.51, "-3": 6.79, "-4": 8.44}, "formation_energy_with_fermi_level_in_mid_gap_eV": 3.91, "growth_for_these_energies": {"favours_the_defect": "most", "chemical_potentials_from_elements_at_0_K_eV": {"Zn": -1.95, "Mo": -2.97}, "in_equilibrium_with": ["elemental S", "solid ZnS from the Materials Project"]}, "unpaired_electrons": {"0": null, "-1": null, "-2": null, "-3": 1}, "capture_of_a_carrier": {"check_of_the_relaxation_energy": {"method": "r²SCAN+rVV10 in VASP, on its own structures, corrected for each cell's size", "in_the_first_supercell_at_one_k_point_eV": 0.06, "in_96_atoms_with_four_k_points_eV": 0.06}, "charge_before": -2, "captures": "hole", "zero_phonon_line_eV": 0.88, "relaxation_energy_eV": 0.06, "mean_phonon_energy_meV": null, "huang_rhys_factor": null, "classical_barrier_to_nonradiative_capture_eV": null, "emission_peak_if_radiative_eV": 0.83, "emission_width_at_300_K_eV": 0.13}}, "bader_charges": {"method": "Bader's partition of r²SCAN+rVV10's density in our DFT code, on VASP's structures and spins, in units of e. They are usually much smaller than formal charges.", "by_the_cell's_charge": {"0": {"guest": 0.97, "atom_that_it_replaces": 1.33, "nearest_neighbours": [{"element": "S", "count": 6, "mean_charge": -0.69, "in_the_perfect_crystal": -0.66}]}, "−1": {"guest": 0.97, "atom_that_it_replaces": 1.33, "nearest_neighbours": [{"element": "S", "count": 6, "mean_charge": -0.72, "in_the_perfect_crystal": -0.66}]}, "−2": {"guest": 0.97, "atom_that_it_replaces": 1.33, "nearest_neighbours": [{"element": "S", "count": 6, "mean_charge": -0.74, "in_the_perfect_crystal": -0.66}]}, "−3": {"guest": 0.98, "atom_that_it_replaces": 1.33, "nearest_neighbours": [{"element": "S", "count": 6, "mean_charge": -0.77, "in_the_perfect_crystal": -0.66}]}}}, "second_code": {"method": "Our DFT code repeated the stable states in r²SCAN+rVV10 as single points on VASP's structures and spins, with its own PAW files and its own energies of the elements. It then searched each for a lower electronic state, with the spin free and the atoms held. The structures, the band edges, any change in a larger supercell and any hydrogen-like estimate are taken from the first calculation, so those aren't checked.", "levels_above_valence_band": {"(0/−1)": {"VASP_eV": 0.32, "dft_eV": 0.3, "difference_as_percent_of_the_gap": -1.5}, "(−1/−2)": {"VASP_eV": 0.88, "dft_eV": 0.86, "difference_as_percent_of_the_gap": -1.6}, "(−2/−3)": {"VASP_eV": 1.28, "dft_eV": 1.25, "difference_as_percent_of_the_gap": -2.3}}, "formation_energy_from_the_elements_in_mid_gap": {"VASP_eV": 4.99, "dft_eV": 4.94, "difference_as_percent": -1.1}, "search_by_charge": {"0": "It found no state more than 0.05 eV lower.", "−1": "It found no state more than 0.05 eV lower.", "−2": "It found no state more than 0.05 eV lower.", "−3": "It found no state more than 0.05 eV lower."}}}, "HSE06": {"method": {"name": "HSE06 supercell at one k-point, with the atoms relaxed from where r²SCAN+rVV10 left them after a search in PBEsol, and corrected for its size, with r²SCAN+rVV10's changes of energy in a larger supercell of 96 atoms at four k-points", "program": "Our DFT code, after the semilocal runs in VASP 6.6.1, with our own scripts for the search, the relaxations and the size correction", "known_error": "As it's run here, against 18 measured levels of s and p elements on a site (13 in Si or Ge), this method was 0.08 eV off on average, or 9% of the gap (36% at worst), and mostly too high, where guessing mid-gap is 32% off. That passed our mark. The tests of the method as it's run here weren't blind: the calculation, and our rules for which values count, were refined after results on those cases had been seen, though nothing was fitted to them."}, "values": {"host_band_gap_eV": 1.3, "stable_charges": [0, -1, -2, -3], "transition_levels": [{"charges": "0/-1", "above_valence_band_eV": 0.14, "below_conduction_band_eV": 1.15}, {"charges": "-1/-2", "above_valence_band_eV": 0.73, "below_conduction_band_eV": 0.56}, {"charges": "-2/-3", "above_valence_band_eV": 1.12, "below_conduction_band_eV": 0.17}], "capture_of_a_carrier": {"check_of_the_relaxation_energy": {"method": "r²SCAN+rVV10 in VASP, on its own structures, corrected for each cell's size", "in_the_first_supercell_at_one_k_point_eV": 0.06, "in_96_atoms_with_four_k_points_eV": 0.06}, "charge_before": -2, "captures": "hole", "zero_phonon_line_eV": 0.73, "relaxation_energy_eV": 0.08, "mean_phonon_energy_meV": null, "huang_rhys_factor": null, "classical_barrier_to_nonradiative_capture_eV": null, "emission_peak_if_radiative_eV": 0.65, "emission_width_at_300_K_eV": 0.15}}}, "DD-RSH-CAM": {"method": {"name": "DD-RSH-CAM supercell at one k-point, with the atoms relaxed from where r²SCAN+rVV10 left them after a search in PBEsol, and corrected for its size, with r²SCAN+rVV10's changes of energy in a larger supercell of 96 atoms at four k-points", "program": "Our DFT code, after the semilocal runs in VASP 6.6.1, with our own scripts for the search, the relaxations and the size correction", "known_error": "As it's run here, against 16 measured levels of s and p elements on a site (13 in Si or Ge), this method was 0.10 eV off on average, or 10% of the gap (42% at worst), and mostly too high, where guessing mid-gap is 31% off. That passed our mark. It gave no value for 2 more. The tests of the method as it's run here weren't blind: the calculation, and our rules for which values count, were refined after results on those cases had been seen, though nothing was fitted to them."}, "values": {"host_band_gap_eV": 1.32, "stable_charges": [0, -1, -2, -3], "transition_levels": [{"charges": "0/-1", "above_valence_band_eV": 0.15, "below_conduction_band_eV": 1.17}, {"charges": "-1/-2", "above_valence_band_eV": 0.75, "below_conduction_band_eV": 0.57}, {"charges": "-2/-3", "above_valence_band_eV": 1.13, "below_conduction_band_eV": 0.19}], "capture_of_a_carrier": {"check_of_the_relaxation_energy": {"method": "r²SCAN+rVV10 in VASP, on its own structures, corrected for each cell's size", "in_the_first_supercell_at_one_k_point_eV": 0.06, "in_96_atoms_with_four_k_points_eV": 0.06}, "charge_before": -2, "captures": "hole", "zero_phonon_line_eV": 0.75, "relaxation_energy_eV": 0.08, "mean_phonon_energy_meV": null, "huang_rhys_factor": null, "classical_barrier_to_nonradiative_capture_eV": null, "emission_peak_if_radiative_eV": 0.67, "emission_width_at_300_K_eV": 0.15}}}}, "agreement": "The functionals r²SCAN+rVV10, HSE06 and DD-RSH-CAM agree that this defect can turn negative (an acceptor level), and that it is stable at a charge of 0, −1, −2 and −3. A level counts here however deep it is, and needn't dope the crystal. Of the levels that can be compared, (0/−1) differs most: r²SCAN+rVV10, HSE06 and DD-RSH-CAM put it 22%, 11% and 11% of the way up their gaps, and differ by 11% of the gap. These results aren't independent: the hybrids start from r²SCAN+rVV10's structures and spins, or from each other's, and try no other charge, and r²SCAN+rVV10 takes HSE06's band edges.", "formation_energy_from_the_elements_in_mid_gap": {"about": "The guest comes from its element at 0 K, and any atom that it replaces returns to its own, so no compound limits their chemical potentials. The Fermi level is in the middle of HSE06's gap, and each method has its own lowest charge there. The elements have r²SCAN's structures and magnetic orders in each method, but for weak moments and moves worth under 0.05 eV, and any change that r²SCAN found in a larger supercell is added in each. Unless it's noted otherwise, the r²SCAN and rev-vdW-DF2 values are VASP's, shifted by our DFT code's difference from it on single points in r²SCAN. The HSE06 value comes from the same code and supercells as its levels, with no dispersion forces. The rev-vdW-DF2 value comes from single points in VASP on r²SCAN's structures and spins, at each charge within 0.5 eV of the lowest in r²SCAN. HSE06's and rev-vdW-DF2's formation energies haven't been checked against measurements. HSE06's value rests on elemental Mo, and a hybrid is poorly suited to a metal with partly filled d bands.", "r²SCAN+rVV10": {"program": "VASP, shifted towards our DFT code", "charge": -1, "energy_eV": 4.94}, "HSE06": {"program": "our DFT code", "charge": -1, "energy_eV": 5.11, "by_charge_with_fermi_level_at_valence_band_top_eV": {"0": 5.61, "−1": 5.76, "−2": 6.49, "−3": 7.61}}, "rev-vdW-DF2": {"program": "VASP, shifted towards our DFT code", "charge": -1, "energy_eV": 5.0}, "agreement": {"on_the_sign": "they agree", "spread_eV": 0.17, "spread_as_percent_of_the_mean_size": 3}}, "explaining_quantities": {"about": "These are for the first supercell, and the charges that came out stable, except those whose energy is only an estimate. Each functional relaxes from the last one's structure, and stops once it's predicted to gain under 8 meV more (16 in r²SCAN, after its first step), so distances may be a few hundredths of an Å off its own minimum, or still the last one's. One k-point can split bonds that should be equal, by as much as 6% for a soft centre in a narrow gap, and so a splitting of that size doesn't show a real distortion. A guest's move off its site may be false too. Orbitals are Kohn–Sham ones at the supercell's one k-point, which misses the band edges, and count from that functional's own valence-band top with no correction for the cell's charge, so they aren't transition levels. The nearest atoms needn't all be bonded.", "host_band_edges_on_r²SCAN+rVV10's_structure_with_the_mean_potentials_aligned": {"r²SCAN+rVV10": {"valence_band_top_eV": 0.0, "conduction_band_bottom_eV": 1.03}, "HSE06": {"valence_band_top_eV": -0.29, "conduction_band_bottom_eV": 1.14}}, "host_static_permittivity_in_r²SCAN_principal_values": [5.9, 14.9, 14.9], "r²SCAN+rVV10": {"moments_and_shares": "within VASP's atomic spheres", "nearest_atoms_of_the_replaced_atom_Å": {"S": [2.4, 2.4, 2.4, 2.4, 2.4, 2.4]}, "by_charge": {"0": {"is_settled": false, "no_atom_moved_in_this_functional": true, "nearest_atoms_Å": {"S": [2.47, 2.49, 2.5, 2.51, 2.51, 2.53]}, "guest_off_its_site_Å": 0.06, "largest_move_of_a_host_atom_Å": 0.14, "the_cell's_moment_μB": 2, "moment_on_the_guest_μB": 0.02, "highest_filled_orbital": {"eV": -0.29, "percent_on_the_guest": 2}, "lowest_empty_orbital": {"eV": -0.07, "percent_on_the_guest": 3}}, "-1": {"is_settled": false, "no_atom_moved_in_this_functional": true, "nearest_atoms_Å": {"S": [2.46, 2.48, 2.48, 2.49, 2.5, 2.5]}, "guest_off_its_site_Å": 0.04, "largest_move_of_a_host_atom_Å": 0.11, "the_cell's_moment_μB": 3, "moment_on_the_guest_μB": 0.04, "highest_filled_orbital": {"eV": -0.2, "percent_on_the_guest": 3}, "lowest_empty_orbital": {"eV": 0.23, "percent_on_the_guest": 2}}, "-2": {"is_settled": false, "no_atom_moved_in_this_functional": true, "nearest_atoms_Å": {"S": [2.46, 2.47, 2.48, 2.48, 2.49, 2.51]}, "guest_off_its_site_Å": 0.06, "largest_move_of_a_host_atom_Å": 0.16, "the_cell's_moment_μB": 2, "moment_on_the_guest_μB": 0.03, "highest_filled_orbital": {"eV": -0.01, "percent_on_the_guest": 2}, "lowest_empty_orbital": {"eV": 0.31, "percent_on_the_guest": 2}}, "-3": {"no_atom_moved_in_this_functional": true, "nearest_atoms_Å": {"S": [2.46, 2.46, 2.47, 2.48, 2.48, 2.51]}, "guest_off_its_site_Å": 0.03, "largest_move_of_a_host_atom_Å": 0.13, "the_cell's_moment_μB": 1, "moment_on_the_guest_μB": 0.02, "highest_filled_orbital": {"eV": 0.12, "percent_on_the_guest": 2}, "lowest_empty_orbital": {"eV": 0.41, "percent_on_the_guest": 3}}}}, "HSE06": {"moments_and_shares": "Hirshfeld's and Voronoi's, in our DFT code", "nearest_atoms_of_the_replaced_atom_Å": {"S": [2.39, 2.39, 2.39, 2.39, 2.39, 2.39]}, "by_charge": {"0": {"nearest_atoms_Å": {"S": [2.46, 2.48, 2.49, 2.49, 2.51, 2.52]}, "guest_off_its_site_Å": 0.06, "largest_move_of_a_host_atom_Å": 0.15, "the_cell's_moment_μB": 2, "moment_on_the_guest_μB": 0.05, "highest_filled_orbital": {"eV": -0.44, "percent_on_the_guest": 3}, "lowest_empty_orbital": {"eV": 0.33, "percent_on_the_guest": 4}}, "-1": {"nearest_atoms_Å": {"S": [2.46, 2.47, 2.48, 2.48, 2.49, 2.5]}, "guest_off_its_site_Å": 0.03, "largest_move_of_a_host_atom_Å": 0.12, "the_cell's_moment_μB": 3, "moment_on_the_guest_μB": 0.08, "highest_filled_orbital": {"eV": -0.33, "percent_on_the_guest": 4}, "lowest_empty_orbital": {"eV": 0.62, "percent_on_the_guest": 3}}, "-2": {"nearest_atoms_Å": {"S": [2.46, 2.46, 2.47, 2.47, 2.48, 2.5]}, "guest_off_its_site_Å": 0.05, "largest_move_of_a_host_atom_Å": 0.16, "the_cell's_moment_μB": 2, "moment_on_the_guest_μB": 0.06, "highest_filled_orbital": {"eV": -0.13, "percent_on_the_guest": 4}, "lowest_empty_orbital": {"eV": 0.68, "percent_on_the_guest": 2}}, "-3": {"nearest_atoms_Å": {"S": [2.45, 2.45, 2.46, 2.47, 2.48, 2.5]}, "guest_off_its_site_Å": 0.02, "largest_move_of_a_host_atom_Å": 0.14, "the_cell's_moment_μB": 1, "moment_on_the_guest_μB": 0.03, "highest_filled_orbital": {"eV": 0.04, "percent_on_the_guest": 2}, "lowest_empty_orbital": {"eV": 0.78, "percent_on_the_guest": 3}}}}, "DD-RSH-CAM": {"moments_and_shares": "Hirshfeld's and Voronoi's, in our DFT code", "nearest_atoms_of_the_replaced_atom_Å": {"S": [2.39, 2.39, 2.39, 2.39, 2.39, 2.39]}, "by_charge": {"0": {"nearest_atoms_Å": {"S": [2.47, 2.49, 2.49, 2.5, 2.51, 2.53]}, "guest_off_its_site_Å": 0.06, "largest_move_of_a_host_atom_Å": 0.15, "the_cell's_moment_μB": 2, "moment_on_the_guest_μB": 0.05, "highest_filled_orbital": {"eV": -0.42, "percent_on_the_guest": 3}, "lowest_empty_orbital": {"eV": 0.34, "percent_on_the_guest": 3}}, "-1": {"nearest_atoms_Å": {"S": [2.46, 2.48, 2.48, 2.49, 2.49, 2.5]}, "guest_off_its_site_Å": 0.03, "largest_move_of_a_host_atom_Å": 0.12, "the_cell's_moment_μB": 3, "moment_on_the_guest_μB": 0.08, "highest_filled_orbital": {"eV": -0.33, "percent_on_the_guest": 4}, "lowest_empty_orbital": {"eV": 0.64, "percent_on_the_guest": 2}}, "-2": {"nearest_atoms_Å": {"S": [2.46, 2.47, 2.47, 2.48, 2.48, 2.51]}, "guest_off_its_site_Å": 0.05, "largest_move_of_a_host_atom_Å": 0.16, "the_cell's_moment_μB": 2, "moment_on_the_guest_μB": 0.05, "highest_filled_orbital": {"eV": -0.12, "percent_on_the_guest": 3}, "lowest_empty_orbital": {"eV": 0.7, "percent_on_the_guest": 2}}, "-3": {"nearest_atoms_Å": {"S": [2.46, 2.46, 2.47, 2.47, 2.48, 2.51]}, "guest_off_its_site_Å": 0.02, "largest_move_of_a_host_atom_Å": 0.14, "the_cell's_moment_μB": 1, "moment_on_the_guest_μB": 0.03, "highest_filled_orbital": {"eV": 0.04, "percent_on_the_guest": 2}, "lowest_empty_orbital": {"eV": 0.8, "percent_on_the_guest": 3}}}}}, "structure": {"host": {"relaxed_in": "r²SCAN+rVV10", "relaxed_by": "our DFT code", "cell": {"a": 3.175, "c": 18.585}, "sites": [["Mo", "3a", 0, 0, 0], ["S", "3a", 0, 0, 0.2497], ["S", "3a", 0, 0, 0.417]], "starting_structure": "a measured one from the Crystallography Open Database"}, "defect_in_r²SCAN+rVV10": {"supercell_vectors_Å": [[6.351, -3.667, -6.195], [0.0, 7.333, -6.195], [6.351, 3.667, 6.195]], "the_16_nearest_atoms_from_the_guest_by_charge_Å": {"0, not settled": [["S", 0.01, 1.93, 1.53], ["S", -1.68, -1.02, 1.53], ["S", 1.66, -0.99, -1.59], ["S", 0.01, 1.93, -1.61], ["S", 1.69, -1.01, 1.56], ["S", -1.67, -1.01, -1.61], ["Mo", -1.57, 2.78, -0.05], ["Mo", 1.59, 2.78, -0.04], ["Mo", -3.22, -0.07, -0.06], ["Mo", 3.23, -0.06, -0.03], ["Mo", 1.63, -2.81, -0.03], ["Mo", -1.63, -2.81, -0.04], ["S", -3.14, 1.79, 1.49], ["S", 3.17, 1.8, 1.51], ["S", -3.14, 1.79, -1.59], ["S", 3.16, 1.79, -1.58]], "-1, not settled": [["S", 0.0, 1.93, 1.53], ["S", -1.68, -0.98, 1.54], ["S", 1.65, -0.97, -1.58], ["S", 1.68, -0.99, 1.55], ["S", -1.66, -0.97, -1.59], ["S", 0.0, 1.92, -1.6], ["Mo", 1.59, 2.8, -0.03], ["Mo", -1.6, 2.8, -0.04], ["Mo", 3.24, -0.04, -0.03], ["Mo", -3.24, -0.04, -0.04], ["Mo", 1.64, -2.8, -0.03], ["Mo", -1.64, -2.8, -0.03], ["S", 3.16, 1.82, 1.51], ["S", -3.16, 1.81, 1.5], ["S", 0.0, -3.67, 1.51], ["S", 3.16, 1.81, -1.57]], "-2, not settled": [["S", -1.65, -1.0, 1.53], ["S", 1.63, -0.99, -1.57], ["S", 1.65, -1.01, 1.55], ["S", 0.0, 1.94, 1.54], ["S", -1.64, -0.99, -1.58], ["S", 0.0, 1.93, -1.6], ["Mo", 1.59, 2.8, -0.03], ["Mo", -1.59, 2.8, -0.04], ["Mo", 3.22, -0.09, -0.02], ["Mo", -3.23, -0.09, -0.03], ["Mo", 1.6, -2.85, -0.02], ["Mo", -1.61, -2.85, -0.03], ["S", -3.14, 1.78, 1.5], ["S", 3.14, 1.79, 1.51], ["S", 3.14, 1.78, -1.56], ["S", -3.15, 1.78, -1.57]], "-3": [["S", -1.66, -0.98, 1.53], ["S", 1.64, -0.97, -1.56], ["S", 1.66, -0.99, 1.54], ["S", -0.01, 1.95, 1.53], ["S", -1.65, -0.98, -1.58], ["S", 0.0, 1.95, -1.58], ["Mo", 3.23, -0.03, -0.02], ["Mo", -3.24, -0.03, -0.03], ["Mo", 1.59, 2.83, -0.03], ["Mo", -1.6, 2.83, -0.03], ["Mo", 1.64, -2.82, -0.02], ["Mo", -1.65, -2.82, -0.03], ["S", 3.15, 1.82, 1.51], ["S", -3.16, 1.82, 1.51], ["S", 3.15, 1.81, -1.56], ["S", -0.01, -3.66, 1.51]]}}}, "notes": {"on all the methods": ["Charges from +2 to −4 were calculated, in a supercell of 48 atoms whose images lie 9.6 Å apart. There, at one mean-value k-point, away from Γ, VASP relaxed 68 defect structures with PBEsol, and then, with r²SCAN+rVV10, the best at each charge that the defect held. A relaxation stops, often at its first step in the second functional, once it is predicted to gain under 4 meV more in the first or 8 meV in the second (16 after its first step), and that gain is counted. One that runs out of steps may have up to 50 meV left. The size correction (after Kumagai and Oba) uses a static permittivity of 5.9 to 14.9 by axis. That correction takes the crystal as uniform, and served for the search's comparisons of sites, structures and spins in PBEsol and r²SCAN+rVV10, and for relaxation energies. For the formation energies and levels it was then replaced, in each functional and supercell, by a like correction for a Gaussian charge in a stack of dielectric slabs, one for each layer, with 0.7 Å of vacuum between them and the same overall permittivities. That includes a dipole across the nearest gap between layers, whose size was matched to the far atoms' potentials. None of the tests against measurements used the slabs. Of the structures in PBEsol, 32 began from random distortions, at charges of +1, 0, −1, −2, −3 and −4. Where PBEsol left other forms near the best there, the lowest few were relaxed in r²SCAN+rVV10 too. That stage found no clearly lower state that is counted. Since the first supercell's size can decide between close structures, three more of them, at charges of 0 and −2, were relaxed in r²SCAN+rVV10 in a larger one too. No clearly lower state came of that.", "Only the nearest neighbours are listed, so longer bonds may be left out.", "Every value leaves out spin–orbit coupling, which in r²SCAN+rVV10 narrows the host's gap by 0.03 eV (3%).", "The host was relaxed with its symmetry kept. On a coarser k-mesh that both codes took, VASP's gap with the supercell's PAW files differs from our DFT code's in HSE06 by +0.014 eV (+1.0%), and in DD-RSH-CAM by +0.005 eV (+0.4%).", "DD-RSH-CAM's share of exact exchange comes from the electronic permittivity in r²SCAN, and wasn't made self-consistent. Fitted to the screening in the random-phase approximation on r²SCAN's bands, its inverse range is 1.39 Å⁻¹.", "The search can still miss a lower structure. In 91 settled defects of a random sample, twelve further random starting structures at each charge that they held lowered the least energy at some Fermi level by over 0.1 eV in 11, in r²SCAN's first supercell. The median of those falls was 0.4 eV (17% of the gap), and the largest 1.9 eV. Counting unstable charges too, 27 of 424 states fell by over 0.1 eV. This record's values include no such further random structures.", "To scale any error here, 0.1 eV is 7% of this crystal's gap in HSE06. The tests and other runs of ours that the methods' notes cite mostly used earlier builds of the programs."], "on r²SCAN+rVV10": ["Aligned by the mean electrostatic potential, HSE06's valence-band top lies 0.29 eV below r²SCAN+rVV10's, and its conduction-band bottom 0.11 eV above r²SCAN+rVV10's, whose gap is 1.03 eV with the supercell's settings. Unless it is said below, a deep level stays put while those edges move, so its depth changes by that edge's shift.", "With r²SCAN+rVV10, VASP also relaxed the states that are stable or nearly so in a larger supercell, of 96 atoms whose images lie 12.7 Å apart, and corrected them likewise. That changed their energies by +0.05 eV at 0, +0.08 eV at −1, +0.12 eV at −2, +0.14 eV at −3 and +0.12 eV at −4. In that cell they and the perfect crystal were last relaxed with four k-points in place of one, which by itself changed their energies by up to 0.12 eV. One more state was run in that cell, but at a charge of +1, a carrier that was held in the first cell didn't stay localised there by our test, which can be too strict, so its energy is less sure. The results include those changes, while the structures and the relaxation that follows a capture are the first cell's. Any other charge takes the change of the nearest one that was repeated. Counting from the valence-band top, the first cell alone gave (0/−1) at 0.29 eV; (−1/−2) at 0.84 eV; (−2/−3) at 1.27 eV.", "No positive state was found to be stable in the gap (though the crossing (+1/0) lies only 0.06 eV inside the valence band).", "At a charge of −2, with two unpaired electrons and 76% of the atoms' spin on four Mo, it has 6 S at 2.46 to 2.51 Å, where Mo had 6 S at 2.40 Å. At a charge of −1, with three unpaired electrons and 80% of the atoms' spin on six Mo, it has 6 S at 2.46 to 2.50 Å, where Mo had 6 S at 2.40 Å. At a charge of −3, with one unpaired electron and 58% of the atoms' spin on two Mo, it has 6 S at 2.46 to 2.51 Å, where Mo had 6 S at 2.40 Å. At a charge of 0, with two unpaired electrons and 78% of the atoms' spin on six Mo, it has 6 S at 2.47 to 2.53 Å, where Mo had 6 S at 2.40 Å.", "At a charge of −2 the defect can capture a hole from the valence-band top, which frees 0.88 eV. The atoms then move, by 1.0 amu^½ Å in mass-weighted distance, and give 0.06 eV to phonons, so the emission peaks at 0.83 eV. They relax too little within the cell for the phonons' energy to be told from noise, but by a classical estimate the band is 0.13 eV wide at half its height at 300 K. As it came, that energy is 29 meV, for a Huang–Rhys factor of 2.0, which is only for information. The two states' parabolas cross 3.0 eV up, which is the classical barrier to capture without light. Any error in HSE06's gap passes into these energies. With so little relaxation the barrier can't be told from noise either. In our tests of an earlier version of this method in GaN, emission peaks were 0.15 to 0.9 eV too low, or 4 to 26% of its gap.", "Each layer's mean position in its plane was held, since in a supercell one defect can make whole layers slide, as it couldn't in a large crystal. The spin isn't settled, since in the first supercell, with no unpaired electrons the charge of 0 lies only about 0.08 eV higher than with two; and with one unpaired electron the charge of −1 lies only about 0.03 eV higher than with three; and with no unpaired electrons the charge of −2 lies only about 0.09 eV higher than with two. That near the conduction-band bottom, and at so high a charge, (−2/−3) may not lie in the gap at all, given the error of the correction for the cell's size.", "The size correction reaches 3.3 eV in the first supercell, so the energy at a charge of −3 and −4 is less sure.", "The chemical potentials rest on energies at 0 K in r²SCAN+rVV10, by our DFT code, of the elements, the host and any competing phases, each relaxed within its symmetry and searched for lower magnetic states in small cells. Those phases were picked from lists of known and predicted crystals by earlier calculations and learned potentials' estimates, so one may have been missed. Unmeasured cells that seem to be only the host with a little of the guest weren't counted."], "on HSE06": ["Our DFT code then relaxed the perfect cell and eleven of the defect's structures in HSE06, on the same lattice but without dispersion forces. The perfect cell's atoms moved by up to 0.02 Å, which gained 0.12 eV, and the defect's structures were given the same moves beforehand. The valence-band top and the gap of 1.30 eV are HSE06's by our DFT code for the crystal's own cell, whose atoms were relaxed likewise, but on a k-mesh and with its symmetry kept. That narrowed the gap by 0.13 eV.", "At each structure's end our DFT code searched for a lower electronic state, with the net spin free. The atoms were held in that search, so it can miss a state that is lower only once they have moved. For the states that count it found none more than 0.03 eV lower.", "With r²SCAN+rVV10, VASP also relaxed the states that are stable or nearly so in a larger supercell, of 96 atoms whose images lie 12.7 Å apart, and corrected them likewise. That changed their energies by +0.05 eV at 0, +0.08 eV at −1, +0.12 eV at −2, +0.14 eV at −3 and +0.12 eV at −4. In that cell they and the perfect crystal were last relaxed with four k-points in place of one, which by itself changed their energies by up to 0.12 eV. One more state was run in that cell, but at a charge of +1, a carrier that was held in the first cell didn't stay localised there by our test, which can be too strict, so its energy is less sure. HSE06 wasn't run in that cell, and its energies at those charges are given the same changes. Any other charge takes the change of the nearest one that was repeated.", "As the Fermi level rises through the gap, the defect's charge goes from 0 to −1, then −2, then −3. (0/−1) lies 0.14 eV above the valence-band top and 1.15 eV below the conduction-band bottom. (−1/−2) lies 0.73 eV above the valence-band top and 0.56 eV below the conduction-band bottom. (−2/−3) lies 1.12 eV above the valence-band top and 0.17 eV below the conduction-band bottom. No positive state was found to be stable in the gap (though the crossing (+1/0) lies only 0.25 eV inside the valence band).", "Counting from the valence-band top, the study from r²SCAN+rVV10's energies, in HSE06's gap of 1.43 eV on r²SCAN's structure, has (0/−1) at 0.32 eV; (−1/−2) at 0.88 eV; (−2/−3) at 1.28 eV.", "At a charge of −2, with two unpaired electrons and 73% of the atoms' spin on four Mo, it has 6 S at 2.46 to 2.50 Å, where Mo had 6 S at 2.39 Å. At a charge of −1, with three unpaired electrons and 74% of the atoms' spin on six Mo, it has 6 S at 2.46 to 2.50 Å, where Mo had 6 S at 2.39 Å. At a charge of −3, with one unpaired electron and 52% of the atoms' spin on two Mo, it has 6 S at 2.45 to 2.50 Å, where Mo had 6 S at 2.39 Å. At a charge of 0, with two unpaired electrons and 68% of the atoms' spin on four Mo, it has 6 S at 2.46 to 2.52 Å, where Mo had 6 S at 2.39 Å.", "The defect's own relaxation in HSE06 gained 0.02 eV at +2, 0.02 eV at +1, 0.04 eV at 0, 0.01 eV at −1, 0.01 eV at −2, 0.01 eV at −3 and 0.01 eV at −4.", "At a charge of −2 the defect can capture a hole from the valence-band top, which frees 0.73 eV. The atoms then move, by 1.2 amu^½ Å in mass-weighted distance, and give 0.08 eV to phonons, so the emission peaks at 0.65 eV. They relax too little within the cell for the phonons' energy to be told from noise, but by a classical estimate the band is 0.15 eV wide at half its height at 300 K. As it came, that energy is 31 meV, for a Huang–Rhys factor of 2.6, which is only for information. The two states' parabolas cross 1.3 eV up, which is the classical barrier to capture without light. Any error in HSE06's gap passes into these energies. With so little relaxation the barrier can't be told from noise either. This hybrid's light, as it's calculated here, wasn't checked against measurement.", "Each layer's mean position in its plane was held, since in a supercell one defect can make whole layers slide, as it couldn't in a large crystal. That near the conduction-band bottom, and at so high a charge, (−2/−3) may not lie in the gap at all, given the error of the correction for the cell's size."], "on DD-RSH-CAM": ["Our DFT code then relaxed the perfect cell and eleven of the defect's structures in DD-RSH-CAM, on the same lattice but without dispersion forces. The perfect cell's atoms moved by up to 0.02 Å, which gained 0.13 eV, and the defect's structures were given the same moves beforehand. The valence-band top and the gap of 1.32 eV are DD-RSH-CAM's by our DFT code for the crystal's own cell, whose atoms were relaxed likewise, but on a k-mesh and with its symmetry kept. That narrowed the gap by 0.13 eV. DD-RSH-CAM's share of exact exchange falls from 100% at short range to 8% at long range, which is the inverse of the crystal's electronic permittivity, and is half way between at 0.3 Å. Where a band edge is made of d levels whose shell isn't full, DD-RSH-CAM's gap can be far too wide: by 1 to 3 eV in the monoxides from MnO to NiO (Liu et al., 2020, J. Phys.: Condens. Matter 32, 015502). In our tests it is 0.7 eV too wide in TiO₂, whose shell is empty, and in LiCoO₂, whose cobalt has no moment, it is 6.5 eV where HSE06 gives 4.2.", "At each structure's end our DFT code searched for a lower electronic state, with the net spin free. The atoms were held in that search, so it can miss a state that is lower only once they have moved. For the states that count it found none more than 0.03 eV lower.", "With r²SCAN+rVV10, VASP also relaxed the states that are stable or nearly so in a larger supercell, of 96 atoms whose images lie 12.7 Å apart, and corrected them likewise. That changed their energies by +0.05 eV at 0, +0.08 eV at −1, +0.12 eV at −2, +0.14 eV at −3 and +0.12 eV at −4. In that cell they and the perfect crystal were last relaxed with four k-points in place of one, which by itself changed their energies by up to 0.12 eV. One more state was run in that cell, but at a charge of +1, a carrier that was held in the first cell didn't stay localised there by our test, which can be too strict, so its energy is less sure. DD-RSH-CAM wasn't run in that cell, and its energies at those charges are given the same changes. Any other charge takes the change of the nearest one that was repeated.", "As the Fermi level rises through the gap, the defect's charge goes from 0 to −1, then −2, then −3. (0/−1) lies 0.15 eV above the valence-band top and 1.17 eV below the conduction-band bottom. (−1/−2) lies 0.75 eV above the valence-band top and 0.57 eV below the conduction-band bottom. (−2/−3) lies 1.13 eV above the valence-band top and 0.19 eV below the conduction-band bottom. No positive state was found to be stable in the gap (though the crossing (+1/0) lies only 0.23 eV inside the valence band).", "Counting from the valence-band top, the study from r²SCAN+rVV10's energies, in HSE06's gap of 1.4 eV, has (0/−1) at 0.32 eV; (−1/−2) at 0.88 eV; (−2/−3) at 1.28 eV. That puts (0/−1) 1.11 eV, (−1/−2) 0.55 eV and (−2/−3) 0.14 eV below HSE06's conduction-band bottom.", "At a charge of −2, with two unpaired electrons and 73% of the atoms' spin on four Mo, it has 6 S at 2.46 to 2.51 Å, where Mo had 6 S at 2.39 Å. At a charge of −1, with three unpaired electrons and 75% of the atoms' spin on six Mo, it has 6 S at 2.46 to 2.50 Å, where Mo had 6 S at 2.39 Å. At a charge of −3, with one unpaired electron and 59% of the atoms' spin on two Mo, it has 6 S at 2.46 to 2.51 Å, where Mo had 6 S at 2.39 Å. At a charge of 0, with two unpaired electrons and 68% of the atoms' spin on four Mo, it has 6 S at 2.47 to 2.53 Å, where Mo had 6 S at 2.39 Å.", "The defect's own relaxation in DD-RSH-CAM gained 0.03 eV at +2, 0.03 eV at +1, 0.04 eV at 0, 0.02 eV at −1, 0.01 eV at −2, 0.01 eV at −3 and 0.01 eV at −4.", "At a charge of −2 the defect can capture a hole from the valence-band top, which frees 0.75 eV. The atoms then move, by 1.2 amu^½ Å in mass-weighted distance, and give 0.08 eV to phonons, so the emission peaks at 0.67 eV. They relax too little within the cell for the phonons' energy to be told from noise, but by a classical estimate the band is 0.15 eV wide at half its height at 300 K. As it came, that energy is 31 meV, for a Huang–Rhys factor of 2.5, which is only for information. The two states' parabolas cross 1.5 eV up, which is the classical barrier to capture without light. Any error in DD-RSH-CAM's gap passes into these energies. With so little relaxation the barrier can't be told from noise either. This hybrid's light, as it's calculated here, wasn't checked against measurement.", "Each layer's mean position in its plane was held, since in a supercell one defect can make whole layers slide, as it couldn't in a large crystal. That near the conduction-band bottom, and at so high a charge, (−2/−3) may not lie in the gap at all, given the error of the correction for the cell's size."]}, "run_times": ["HSE06 single point, with a search for lower states, in our DFT code, 2 runs (48 atoms): 139 to 455 s each on 8 vCPUs (AMD EPYC, Intel Xeon).", "HSE06 relaxation, with a search for lower states, in our DFT code, 12 runs (48 atoms): 68 to 1,751 s each on 8 vCPUs (AMD EPYC, Intel Xeon).", "HSE06 band edges of the host in our DFT code (3 atoms): 7 s on 16 vCPUs (AMD EPYC).", "HSE06 relaxation of the host's own cell in our DFT code (3 atoms): 12 s on 8 vCPUs (AMD EPYC).", "HSE06 band edges of the host in our DFT code (3 atoms): 26 s on 8 vCPUs (Intel Xeon).", "DD-RSH-CAM single point, with a search for lower states, in our DFT code, 2 runs (48 atoms): 165 to 868 s each on 8 vCPUs (AMD EPYC, Intel Xeon).", "DD-RSH-CAM relaxation, with a search for lower states, in our DFT code, 12 runs (48 atoms): 103 to 2,317 s each on 8 vCPUs (AMD EPYC, Intel Xeon).", "DD-RSH-CAM band edges of the host in our DFT code (3 atoms): 7 s on 16 vCPUs (AMD EPYC).", "DD-RSH-CAM relaxation of the host's own cell in our DFT code (3 atoms): 15 s on 8 vCPUs (Intel Xeon).", "DD-RSH-CAM band edges of the host in our DFT code (3 atoms): 17 s on 8 vCPUs (Intel Xeon).", "HSE06 single point of a reference in our DFT code, 2 runs (1 to 2 atoms): 11 to 15 s each on 8 vCPUs (AMD EPYC).", "r²SCAN+rVV10 single point, with a search for lower states, in our DFT code, 5 runs (48 atoms): 55 to 447 s each on 8 vCPUs (AMD EPYC, Intel Xeon).", "r²SCAN+rVV10 single point of a reference in our DFT code, 2 runs (1 to 2 atoms): 4 s each on 8 vCPUs (AMD EPYC)."]}